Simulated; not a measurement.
{"formula": "MgBeO2", "space_group": "Pna2_1", "property": "point defect", "of": {"defect": "O vacancy", "site": ["O", "4a", 0.1083, 0.1504, 0.4261]}, "method": {"name": "r²SCAN supercell at one k-point, searched from several starting structures in PBEsol, corrected for its size, and set against HSE06's band edges", "program": "VASP 6.6.1, with our DFT code for the band edges and the permittivity, and pydefect 0.10.1 for the correction", "known_error": "Seven anion vacancies' levels were 0.6 eV from measured ones on average; formation energies were 0.5 eV off for Schottky and Frenkel pairs, nearly all in halides, and a like calculation of neutral oxygen vacancies was 0.8 eV off."}, "notes": ["The remaining notes are on the crystal's structure and ground state.", "The gap in r²SCAN is typically 20 to 30% too narrow, by our tests."], "caution": "Some of these results are doubtful; see the notes after them.", "structure": {"cell": {"a": 5.135, "b": 6.017, "c": 4.679}, "sites": [["Mg", "4a", 0.099, 0.1213, 0], ["Be", "4a", 0.0703, 0.6247, 0.0152], ["O", "4a", 0.0468, 0.5982, 0.3634], ["O", "4a", 0.1083, 0.1504, 0.4261]], "relaxed_in": "r²SCAN", "starting_structure": "a calculated one from the Alexandria database"}, "values": {"host_band_gap_eV": 6.55, "stable_charges": [2, 1, 0], "further_charges_may_be_stable": true, "transition_levels": [{"charges": "+2/+1", "above_valence_band_eV": 3.25, "below_conduction_band_eV": 3.3}, {"charges": "+1/0", "above_valence_band_eV": 4.13, "below_conduction_band_eV": 2.42}], "formation_energy_with_fermi_level_at_valence_band_top_eV": {"+2": -6.08, "+1": -2.83, "0": 1.3}, "formation_energy_with_fermi_level_in_mid_gap_eV": 0.45, "growth_for_these_energies": {"favours_the_defect": "most", "chemical_potentials_from_elements_at_0_K_eV": {"O": -5.95}, "in_equilibrium_with": ["the phases into which the crystal would decompose, in its place", "elemental Mg", "solid MgO from the Materials Project"]}, "opposite_growth": {"chemical_potentials_from_elements_at_0_K_eV": {"O": -1.1}, "in_equilibrium_with": ["the phases into which the crystal would decompose, in its place", "O₂ gas at 1000 K and 1 bar"], "adds_to_formation_energy_eV": 4.84}, "unpaired_electrons": {"+2": 0, "+1": 1, "0": 0}, "capture_of_a_carrier": {"charge_before": 2, "captures": "electron", "zero_phonon_line_eV": 3.3, "relaxation_energy_eV": 1.4, "mean_phonon_energy_meV": 69, "huang_rhys_factor": 20.5, "classical_barrier_to_nonradiative_capture_eV": 0.64, "emission_peak_if_radiative_eV": 1.9, "emission_width_at_300_K_eV": 0.78}}, "ground_state": {"method": "r²SCAN", "program": "our DFT code", "energy_above_hull_meV_per_atom": 103, "magnetic_order": "none"}, "notes_on_the_results": {"notes": ["Charges from +2 to 0 were calculated, in a supercell of 128 atoms whose images lie 11.1 Å apart. There, at one mean-value k-point, away from Γ, VASP relaxed seven defect structures with PBEsol, and then, with r²SCAN, the best at each charge that the defect held. A relaxation stops, often at its first step in the second functional, once it is predicted to gain under 4 meV more in the first or 8 meV in the second, and that gain is counted. One that runs out of steps may have up to 50 meV left. The size correction (after Kumagai and Oba) uses a static permittivity of 6.5 to 7.8 by axis. Of two sites it is on the one that is lowest at a charge of +2, by 0.07 eV in PBEsol. Its other charges were started only there, and on another site its levels may differ.", "Aligned by the mean electrostatic potential, HSE06's valence-band top lies 0.84 eV below r²SCAN's, and its conduction-band bottom 0.15 eV above r²SCAN's, whose gap is 5.56 eV with the supercell's settings. Unless it is said below, a deep level stays put while those edges move, so its depth changes by that edge's shift.", "At a charge of +2, its 2 nearest Be (at first 1.70 Å away) move about 0.45 Å outwards, and its 2 nearest Mg (at first 1.99 Å away) move by 0.3 to 0.6 Å outwards. At a charge of +1, with one unpaired electron and 50% of the atoms' spin on two Mg and four O, its 2 nearest Be (at first 1.70 Å away) move about 0.3 Å outwards, and its 2 nearest Mg (at first 1.99 Å away) move by up to 0.2 Å outwards. At a charge of 0, its 2 nearest Be (at first 1.70 Å away) move about 0.1 Å outwards, and its 2 nearest Mg (at first 1.99 Å away) move about 0.1 Å inwards.", "These energies put the crystal 103 meV per atom above its competing phases of other formulas, so it is taken as level with them, which narrows the chemical potentials' range or fixes them.", "At a charge of +2 the defect can capture an electron from the conduction-band bottom, which frees 3.30 eV. The atoms then move, by 2.3 amu^½ Å in mass-weighted distance, and give 1.40 eV to phonons, so the emission peaks at 1.90 eV. Of that relaxation, 0.38 eV is the correction for the cell's size, mostly for the ions' polarisation beyond it. The motion and its forces are only those within the cell. By the forces that set off that motion, the phonons' mean energy is 69 meV, and so the Huang–Rhys factor is 20. That makes the band 0.73 eV wide at half its height in the cold, and 0.78 eV at 300 K. The two states' parabolas cross 0.64 eV up, which is the classical barrier to capture without light. Any error in HSE06's gap passes into these energies. Stiff modes rule the phonons' mean energy, so the Huang–Rhys factor is a lower bound. In our tests in GaN, this method's emission peaks were 0.15 to 0.9 eV too low.", "No run was made at a negative charge, since the search stops where PBEsol shows no level of the defect's own for more electrons, so such a state isn't ruled out.", "O₂ is taken as no richer than at 1000 K and 1 bar, and all else is at 0 K. With the Fermi level less than 3.04 eV above the valence-band top its energy is below zero, so it would form until it had pushed the Fermi level back. No growth is in equilibrium with so unstable a crystal. Its own atoms' chemical potentials are on average 0.10 eV higher than those that are used, and one element's may be many times that, which would shift the formation energies, but not the levels.", "HSE06 often makes so wide a gap too narrow, by a few tenths of an eV or, in the widest, by over 2 eV, so levels may lie further from one edge or both than is given, and one just inside the true gap may be missed. The edges' error also passes into the formation energies of charged states, and of those with a shallow or localised carrier."]}, "run_times": {"this_property": ["Our DFT code, r²SCAN single point (16 atoms, 72 k-points): 13 s on 4 vCPUs (Intel Xeon).", "Our DFT code, HSE06 single point with band energies (16 atoms, 36 k-points, bands at 1 k-point): 20 s on 16 vCPUs (Intel Xeon).", "Our DFT code, r²SCAN single point with band energies (16 atoms, 180 k-points, bands at 4 k-points): 17 s on 4 vCPUs (Intel Xeon).", "Our DFT code, r²SCAN DFPT Γ-point phonons, permittivity and Born charges with their ground state (16 atoms, 72 k-points, further k-points of its own for the field's response): 23 s on 16 vCPUs (AMD EPYC).", "pydefect, finite-size charge corrections, 9 runs: 2 to 3 s each on 4 vCPUs (AMD EPYC), summing to 21 s.", "Its runs, timed or not, include those on the perfect crystal, and any on an element, but not those behind its hull of competing phases."]}}